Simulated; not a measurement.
{"material": "amorphous SiO₂/largely crystalline HfO₂ with an oxide layer of 75% Sn and 25% Ce", "family": "dipole layers between amorphous silica and largely crystalline hafnia", "design": {"dopant": "Sn", "codopant": "Ce", "share": 25}, "added_cations_1e14_per_cm2": {"Ce": 1.81, "Sn": 5.44}, "method": "Learned potentials made this structure. NEP89 quenched the two films, and PET-MAD relaxed them, and then, with every mass set to 25 u, melted the middle of the stack at 5000 K, held it at 3200 K for 4.5 ps, cooled it to 1400 K in 9 ps and then to 100 K, and relaxed it. r²SCAN at 500 eV (PAW, Γ point, dipole correction) then relaxed it for up to 12 steps, towards 0.12 eV/Å. Atoms tagged 0 stayed where the potentials put them, and those tagged 2 moved as one body. The undoped stacks' and crystalline oxides' values were calculated beforehand in the DFT code, with the same PAW files. A threshold shift is the vacuum step of a blank, which is the same stack with a layer of HfO₂, less this stack's.", "check_against_measurements": "This method missed its check: for six elements, differences between mean shifts were 0.32 V off, where 0.25 was allowed and predicting no change gives 0.44. That supports a large change's direction, and not its size. The other quantities are unchecked. No measured shift was compared for Ce. No measured shift was compared for Sn.", "limits": "There is no silicon channel, gate metal or fixed charge, and the layer was put at the interface by hand. The potentials have no explicit long-range electrostatics. PET-MAD's energies favour large dipoles more than r²SCAN's do, so it probably exaggerates differences between layers. The slab's free faces can set its gap. The melt's height is fixed by an assumed volume for each oxide, which the added thickness mostly repeats.", "note": "This is one small glass. Its step scatters from glass to glass by 0.6 to 1.2 V, depending on the layer, so only the mean of many is a prediction. A state's shares are as the DFT code divides it among the atoms, and another division would give other shares.", "zero_of_the_shifts": "The blank only adds HfO₂ to HfO₂, which should shift nothing, yet its vacuum step lies 0.26 ± 0.05 V from that of the stack with no layer, for an unknown cause. So the zero of these shifts is unsure by about that much, and those from the blank were mostly more negative than the measured ones. This layer's mean shift is negative from the blank and positive from the stack with no layer, so the calculation doesn't show which way it moves a threshold.", "threshold_shift_of_all_cells_V": {"mean": -0.17, "standard_error": 0.061, "cells": 120, "mean_from_the_stack_with_no_layer": 0.108}, "r2SCAN": {"vacuum_step_hafnia_less_silica_eV": -1.559, "slab_gap_eV": 1.469, "highest_filled_state_shares": {"O": 0.96, "Si": 0.0, "Hf": 0.04, "Sn": 0.0, "Ce": 0.0}, "lowest_empty_state_shares": {"O": 0.04, "Si": 0.0, "Hf": 0.0, "Sn": 0.0, "Ce": 0.95}, "threshold_shift_V": -0.101, "largest_force_left_eV_per_angstrom": 0.113, "dopants": {"Ce": {"effective_coordination_number": 4.28, "oxygen_bond_angstrom": 2.194, "share_of_its_oxygens_on_Si": 0.2, "share_of_its_oxygens_on_Hf": 0.8}, "Sn": {"effective_coordination_number": 4.69, "oxygen_bond_angstrom": 1.994, "share_of_its_oxygens_on_Si": 0.46, "share_of_its_oxygens_on_Hf": 0.42}}, "Si_O_Si_bridges": 40, "oxygens_on_one_Si": 16, "O_O_bonds": 0}, "structure_from_the_learned_potentials": {"cell_angstrom": [10.5, 10.5, 29.0], "elements": "O O O O O O Si O O O O Si O Si O O O O O O Si Si O O O Si O O Si Si O O Si O O O Si Si O O O Si O Si O Si O O O O O Si Si Si O O Si Si O Si O Si O Si O O O Si O O O Si O Hf Hf O O Hf O Hf Hf O O Hf O O Hf O O O O O Hf Hf Hf O O O O O O Hf O Hf O O O Hf O Hf O Hf Hf Hf O O Hf O O O O O O Hf O O O O O O O O Hf O O O Hf Hf O O Hf Hf O O Sn O Ce Sn O Sn O O O O O Sn Sn O O Sn O O O Ce O O O O", "tags": "011100101001001010101011100101000010110010110100011001110010010011011101122211221122222221111111222122221222111221111121211112221121122121222111111111111111111111111111", "positions_angstrom": [[5.513, 0.102, 5.347], [9.605, 0.623, 9.581], [7.932, 6.756, 11.892], [6.016, 7.022, 10.282], [1.048, 9.253, 6.11], [4.401, 6.578, 8.235], [4.386, 3.536, 9.5], [0.268, 1.223, 5.306], [10.047, 0.359, 12.267], [9.171, 1.807, 7.292], [7.974, 6.078, 5.178], [6.19, 1.163, 11.085], [6.774, 4.021, 6.156], [9.333, 6.546, 7.919], [2.52, 0.793, 13.148], [2.059, 8.61, 8.424], [6.122, 8.71, 16.611], [5.366, 3.629, 8.238], [9.246, 6.723, 9.51], [2.837, 3.448, 8.797], [5.078, 7.724, 9.183], [8.251, 4.642, 5.956], [4.246, 4.652, 10.655], [8.748, 9.045, 10.863], [10.312, 6.11, 14.686], [6.03, 10.327, 8.361], [4.247, 4.987, 6.193], [6.206, 0.082, 9.897], [10.263, 1.562, 8.444], [2.488, 8.506, 9.965], [8.074, 7.434, 7.365], [4.642, 2.486, 5.939], [9.298, 1.867, 5.672], [9.106, 3.44, 5.234], [1.687, 9.574, 10.826], [2.879, 0.58, 5.846], [9.041, 0.162, 11.027], [1.309, 6.218, 11.492], [4.71, 0.629, 7.82], [7.489, 8.835, 5.251], [1.026, 2.745, 13.963], [4.408, 0.924, 6.23], [2.296, 7.012, 10.521], [2.243, 2.389, 12.938], [7.22, 0.104, 7.307], [1.162, 6.976, 14.292], [5.75, 8.758, 8.124], [9.016, 5.047, 7.345], [2.831, 7.26, 6.29], [1.981, 2.548, 11.299], [5.333, 0.815, 12.378], [1.318, 0.357, 6.226], [1.547, 7.996, 7.017], [1.589, 3.448, 9.992], [9.45, 1.348, 15.818], [1.092, 4.832, 10.698], [7.268, 7.373, 5.931], [4.265, 6.544, 6.613], [5.97, 8.493, 12.488], [5.257, 3.793, 6.625], [1.049, 0.831, 7.763], [6.316, 7.056, 11.893], [5.643, 7.14, 5.971], [7.098, 10.354, 5.695], [5.355, 2.497, 10.525], [4.081, 8.697, 10.015], [0.276, 7.023, 7.299], [7.496, 7.836, 16.481], [6.788, 3.557, 13.242], [0.309, 2.902, 9.175], [8.124, 0.929, 5.034], [9.061, 7.449, 10.954], [5.85, 1.43, 16.54], [0.482, 1.934, 23.536], [0.483, 7.189, 23.534], [5.735, 3.088, 23.957], [5.591, 5.936, 12.798], [5.802, 3.194, 17.846], [9.236, 8.339, 23.958], [9.233, 9.774, 22.43], [0.522, 0.833, 19.774], [9.251, 10.019, 20.284], [2.227, 8.337, 23.96], [7.482, 7.191, 23.539], [7.482, 0.685, 21.949], [3.982, 0.685, 21.947], [2.233, 4.524, 22.437], [5.733, 8.339, 23.966], [9.233, 5.897, 23.907], [1.002, 8.557, 13.969], [3.788, 2.159, 17.922], [7.765, 2.032, 17.972], [9.201, 3.474, 18.542], [9.228, 8.701, 18.632], [7.491, 0.97, 19.847], [0.188, 7.183, 17.925], [7.486, 3.411, 22.142], [3.982, 5.936, 21.952], [0.486, 5.928, 21.954], [7.297, 10.449, 14.577], [0.484, 3.402, 22.145], [3.982, 7.187, 23.538], [5.73, 0.647, 23.904], [2.231, 9.772, 22.429], [8.719, 8.958, 16.518], [0.482, 8.652, 22.136], [2.235, 5.895, 23.908], [5.734, 4.528, 22.433], [4.105, 4.595, 18.36], [3.94, 0.907, 19.808], [1.876, 6.186, 13.024], [5.732, 9.776, 22.434], [9.236, 4.526, 22.436], [4.065, 6.046, 19.794], [5.623, 10.049, 20.267], [9.213, 4.748, 20.273], [2.305, 3.538, 18.565], [4.17, 9.883, 14.948], [2.23, 3.084, 23.965], [9.262, 2.032, 20.033], [3.983, 3.41, 22.148], [7.711, 7.218, 18.014], [2.298, 4.79, 20.279], [0.485, 5.527, 16.522], [5.713, 4.903, 20.401], [9.231, 0.644, 23.902], [3.983, 8.659, 22.149], [0.482, 0.678, 21.951], [7.468, 9.985, 18.444], [7.496, 6.772, 15.312], [7.481, 5.938, 21.954], [5.844, 7.317, 19.917], [7.822, 0.437, 16.375], [9.233, 3.087, 23.962], [5.731, 5.897, 23.907], [2.033, 0.705, 16.176], [7.483, 1.941, 23.532], [0.424, 6.172, 19.905], [7.482, 8.659, 22.148], [2.231, 0.642, 23.901], [3.982, 1.937, 23.533], [7.428, 5.985, 19.831], [2.281, 10.071, 20.199], [1.741, 3.884, 16.487], [1.215, 9.961, 12.668], [9.206, 7.293, 20.088], [2.168, 8.511, 18.002], [5.09, 4.054, 12.376], [0.481, 2.202, 18.11], [0.723, 2.181, 15.902], [2.119, 7.266, 19.788], [9.395, 4.199, 16.49], [5.739, 2.042, 19.679], [4.066, 10.106, 18.106], [0.388, 9.859, 18.32], [3.987, 0.748, 16.359], [5.633, 8.789, 18.579], [7.785, 1.155, 11.404], [10.466, 7.124, 11.682], [5.662, 9.933, 13.723], [1.912, 6.875, 15.763], [0.502, 4.728, 18.506], [7.369, 4.464, 18.505], [7.676, 4.694, 14.808], [2.242, 2.083, 20.002], [3.582, 3.236, 13.322], [4.032, 7.484, 18.208], [6.242, 4.111, 16.092]]}, "structure_after_r2SCAN": {"cell_angstrom": [10.5, 10.5, 29.0], "elements": "O O O O O O Si O O O O Si O Si O O O O O O Si Si O O O Si O O Si Si O O Si O O O Si Si O O O Si O Si O Si O O O O O Si Si Si O O Si Si O Si O Si O Si O O O Si O O O Si O Hf Hf O O Hf O Hf Hf O O Hf O O Hf O O O O O Hf Hf Hf O O O O O O Hf O Hf O O O Hf O Hf O Hf Hf Hf O O Hf O O O O O O Hf O O O O O O O O Hf O O O Hf Hf O O Hf Hf O O Sn O Ce Sn O Sn O O O O O Sn Sn O O Sn O O O Ce O O O O", "tags": "011100101001001010101011100101000010110010110100011001110010010011011101122211221122222221111111222122221222111221111121211112221121122121222111111111111111111111111111", "positions_angstrom": [[5.513, 0.102, 5.347], [9.624, 0.611, 9.574], [7.996, 6.734, 11.875], [6.088, 6.945, 10.213], [1.048, 9.253, 6.11], [4.401, 6.578, 8.235], [4.375, 3.544, 9.483], [0.268, 1.223, 5.306], [10.078, 0.384, 12.251], [9.171, 1.807, 7.292], [7.974, 6.078, 5.178], [6.214, 1.183, 11.069], [6.774, 4.021, 6.156], [9.333, 6.546, 7.919], [2.564, 0.853, 13.116], [2.059, 8.61, 8.424], [6.294, 8.646, 16.285], [5.366, 3.629, 8.238], [9.27, 6.729, 9.508], [2.837, 3.448, 8.797], [5.114, 7.698, 9.173], [8.251, 4.642, 5.956], [4.23, 4.67, 10.626], [8.776, 9.048, 10.877], [10.451, 6.14, 14.487], [6.03, 10.327, 8.361], [4.247, 4.987, 6.193], [6.221, 0.097, 9.889], [10.263, 1.562, 8.444], [2.531, 8.491, 9.94], [8.074, 7.434, 7.365], [4.642, 2.486, 5.939], [9.298, 1.867, 5.672], [9.106, 3.44, 5.234], [1.761, 9.554, 10.834], [2.879, 0.58, 5.846], [9.059, 0.17, 11.021], [1.354, 6.215, 11.405], [4.71, 0.629, 7.82], [7.489, 8.835, 5.251], [1.001, 2.841, 13.763], [4.408, 0.924, 6.23], [2.291, 6.966, 10.369], [2.278, 2.434, 12.843], [7.22, 0.104, 7.307], [1.306, 7.007, 14.136], [5.75, 8.758, 8.124], [9.016, 5.047, 7.345], [2.831, 7.26, 6.29], [2.048, 2.528, 11.214], [5.341, 0.798, 12.345], [1.318, 0.357, 6.226], [1.547, 7.996, 7.017], [1.589, 3.446, 9.949], [9.557, 1.228, 15.52], [1.079, 4.803, 10.689], [7.268, 7.373, 5.931], [4.265, 6.544, 6.613], [5.93, 8.414, 12.357], [5.257, 3.793, 6.625], [1.049, 0.831, 7.763], [6.376, 6.986, 11.823], [5.643, 7.14, 5.971], [7.098, 10.354, 5.695], [5.349, 2.512, 10.522], [4.124, 8.646, 10.039], [0.276, 7.023, 7.299], [7.669, 7.763, 16.166], [6.861, 3.462, 12.969], [0.293, 2.911, 9.16], [8.124, 0.929, 5.034], [9.113, 7.46, 10.946], [5.95, 1.359, 16.202], [0.62, 1.944, 23.202], [0.621, 7.198, 23.2], [5.874, 3.097, 23.624], [5.702, 5.853, 12.751], [5.955, 3.153, 17.494], [9.375, 8.348, 23.625], [9.372, 9.783, 22.096], [0.663, 0.801, 19.457], [9.386, 10.014, 19.943], [2.366, 8.346, 23.626], [7.62, 7.2, 23.205], [7.62, 0.694, 21.616], [4.12, 0.694, 21.614], [2.371, 4.532, 22.104], [5.871, 8.348, 23.633], [9.371, 5.906, 23.574], [1.146, 8.596, 13.914], [3.938, 2.148, 17.613], [7.891, 1.984, 17.647], [9.327, 3.432, 18.254], [9.371, 8.666, 18.318], [7.622, 0.943, 19.517], [0.316, 7.141, 17.626], [7.624, 3.42, 21.809], [4.121, 5.945, 21.618], [0.624, 5.937, 21.621], [7.43, 10.347, 14.268], [0.622, 3.411, 21.811], [4.12, 7.196, 23.205], [5.868, 0.656, 23.57], [2.37, 9.781, 22.095], [8.876, 8.894, 16.206], [0.621, 8.661, 21.802], [2.374, 5.904, 23.575], [5.872, 4.537, 22.099], [4.262, 4.574, 18.04], [4.077, 0.895, 19.491], [2.037, 6.229, 12.887], [5.87, 9.785, 22.101], [9.375, 4.535, 22.102], [4.219, 6.034, 19.453], [5.753, 10.03, 19.928], [9.343, 4.746, 19.945], [2.465, 3.528, 18.262], [4.195, 9.76, 14.785], [2.369, 3.093, 23.632], [9.384, 2.02, 19.732], [4.121, 3.419, 21.814], [7.898, 7.138, 17.685], [2.45, 4.796, 19.945], [0.636, 5.473, 16.266], [5.858, 4.901, 20.066], [9.37, 0.654, 23.569], [4.122, 8.668, 21.816], [0.62, 0.687, 21.617], [7.594, 9.932, 18.126], [7.65, 6.691, 15.006], [7.62, 5.946, 21.621], [6.002, 7.315, 19.558], [7.93, 0.359, 16.067], [9.371, 3.096, 23.629], [5.869, 5.906, 23.573], [2.096, 0.756, 15.929], [7.621, 1.95, 23.198], [0.563, 6.169, 19.583], [7.62, 8.668, 21.814], [2.37, 0.651, 23.567], [4.12, 1.946, 23.2], [7.57, 5.959, 19.497], [2.418, 10.062, 19.877], [1.92, 3.869, 16.228], [1.259, 10.024, 12.636], [9.348, 7.291, 19.79], [2.3, 8.468, 17.617], [5.106, 4.019, 12.293], [0.59, 2.167, 17.814], [0.744, 2.215, 15.675], [2.257, 7.259, 19.412], [9.612, 4.05, 16.144], [5.876, 2.018, 19.348], [4.184, 10.088, 17.784], [0.542, 9.804, 18.016], [4.041, 0.761, 16.058], [5.748, 8.779, 18.232], [7.81, 1.172, 11.377], [10.526, 7.132, 11.661], [5.714, 9.844, 13.6], [2.076, 6.845, 15.59], [0.626, 4.685, 18.222], [7.51, 4.422, 18.175], [7.859, 4.633, 14.44], [2.377, 2.071, 19.679], [3.606, 3.268, 13.286], [4.187, 7.45, 17.865], [6.434, 4.036, 15.747]]}, "run_times": ["melt and quench of 2 cells with the learned potential PET-MAD, 64 runs (168 atoms): 2,030 to 7,468 s each on 4 vCPUs (AMD EPYC, Intel Xeon).", "r²SCAN relaxation, 128 runs (168 atoms): 374 to 7,427 s each on 16 vCPUs (AMD EPYC, Intel Xeon).", "HSE06 single point, 3 runs (168 atoms): 549 to 1,929 s each on 16 vCPUs (AMD EPYC, Intel Xeon)."]}